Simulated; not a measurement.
{"formula": "TaB", "space_group": "Cmcm", "property": "shifts of the vibrations at Γ with pressure", "method": {"name": "harmonic modes at Γ, from force constants by perturbation theory in r²SCAN, in cells with 2% less and more volume, with the shape and atoms relaxed", "program": "The DFT code, with our own scripts for the modes and their slopes", "known_error": "In our only test on a metal, Sb, the slope was nearly twice the measured one, while in 14 insulators without moments, half of 62 measured slopes, all under 10 cm⁻¹ per GPa, were met within 0.4."}, "notes": ["A Grüneisen parameter is −d ln ν/d ln V, and a slope is that times the frequency over the bulk modulus, both at zero pressure and 0 K.", "In our tests, two codes' Grüneisen parameters differed by up to 0.15 for lines above 170 cm⁻¹, and mostly by up to 0.4 for those from 90 to 150, and none under 90 was compared. For a line near 90 cm⁻¹ that pressure softens fast, they were −5.9 and −4.4.", "The k-points can move a metal's low modes far: in our tests a denser mesh raised one by half in one metal, and made a large imaginary one real in another.", "The values leave out spin–orbit coupling."], "caution": "Some of these results are doubtful; see the notes after them.", "structure": {"cell": {"a": 3.279, "b": 8.683, "c": 3.155}, "sites": [["Ta", "4c", 0, 0.1455, 0.25], ["B", "4c", 0, 0.44, 0.25]], "relaxed_in": "r²SCAN", "starting_structure": "a measured one from the Crystallography Open Database"}, "values": {"highest_mode_slope_cm-1_per_GPa": 3.8, "highest_mode_gruneisen_parameter": 1.92, "least_gruneisen_parameter_of_modes_from_50_cm-1": 1.43, "modes": [{"frequency_cm-1": 168, "symmetry": "B1g", "allowed_in": "Raman", "gruneisen_parameter": 1.9, "slope_cm-1_per_GPa": 1.1, "kinetic_energy_and_motion": "Ta 99%"}, {"frequency_cm-1": 171, "symmetry": "B3g", "allowed_in": "Raman", "gruneisen_parameter": 1.68, "slope_cm-1_per_GPa": 1.0, "kinetic_energy_and_motion": "Ta 99%"}, {"frequency_cm-1": 216, "symmetry": "Ag", "allowed_in": "Raman", "gruneisen_parameter": 1.65, "slope_cm-1_per_GPa": 1.2, "kinetic_energy_and_motion": "Ta 100%"}, {"frequency_cm-1": 487, "symmetry": "B1u", "allowed_in": "infrared", "gruneisen_parameter": 1.53, "slope_cm-1_per_GPa": 2.5, "kinetic_energy_and_motion": "B 94%"}, {"frequency_cm-1": 507, "symmetry": "B2u", "allowed_in": "infrared", "gruneisen_parameter": 1.6, "slope_cm-1_per_GPa": 2.7, "kinetic_energy_and_motion": "B 94%"}, {"frequency_cm-1": 558, "symmetry": "Ag", "allowed_in": "Raman", "gruneisen_parameter": 1.7, "slope_cm-1_per_GPa": 3.2, "kinetic_energy_and_motion": "B 100%; stretches B–B"}, {"frequency_cm-1": 587, "symmetry": "B3u", "allowed_in": "infrared", "gruneisen_parameter": 1.52, "slope_cm-1_per_GPa": 3.0, "kinetic_energy_and_motion": "B 94%"}, {"frequency_cm-1": 591, "symmetry": "B1g", "allowed_in": "Raman", "gruneisen_parameter": 1.43, "slope_cm-1_per_GPa": 2.8, "kinetic_energy_and_motion": "B 99%"}, {"frequency_cm-1": 595, "symmetry": "B3g", "allowed_in": "Raman", "gruneisen_parameter": 1.92, "slope_cm-1_per_GPa": 3.8, "kinetic_energy_and_motion": "B 99%; stretches B–B"}], "bulk_modulus_GPa": 300, "percent_change_of_axes_for_1_percent_of_volume": {"a": 0.35, "b": 0.33, "c": 0.32}}, "measured": ["Measured: bulk modulus 302 GPa (compression measurement)."], "ground_state": {"method": "r²SCAN", "program": "dft", "energy_above_hull_meV_per_atom": 0, "magnetic_order": "none"}, "notes_on_the_results": {"notes": ["If it's really a metal, free electrons largely hide the infrared lines.", "A separate calculation of its harmonic spectrum, by frozen waves, found no imaginary mode at its own wavevectors."]}, "run_times": {"this_property": ["r²SCAN relaxation in a fixed cell, 8 runs (4 atoms, 4,480 k-points): from 12 s (3 steps) to 32 s (4 steps) on 16 vCPUs, summing to 2.1 min.", "r²SCAN DFPT Γ-point phonons with their ground state, 3 runs (4 atoms, 4,500 k-points): 1.9 to 3.0 min each on 16 vCPUs, summing to 7.5 min.", "Together these used 2.6 vCPU-hours."]}}